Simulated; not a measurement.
{"fragment": "AlH3(N(CH3)3)", "formula": "AlC3H12N", "covered_by": "Ti*, 26 in the cell, or 19.0 a nm²", "face": "γ-TiAl(110)", "about": "Part of a network of reactions for the thermal atomic layer deposition of TiAl on itself. The slab was cut from the crystal at rev-vdW-DF2's lattice (a = 2.808, c = 4.064 Å), and is 8.4 Å thick, with its lowest 57% of atoms held and Al outermost. Its indices are those of the usual four-atom cell, whose a is √2 times that one. In rev-vdW-DF2 it had the lowest surface energy, by only 1 to 3%, of 8 endings of 5 low-index faces that aren't polar, each in its smallest cell, at chemical potentials midway between those of the film's equilibria with its two neighbouring solids. In rev-vdW-DF2's tests of this slab with Cl, CO and an adatom, a finer k-mesh than the energies' moved an energy of adsorption by up to 0.02 eV (1.3%), a wider cell (where the site was the same) by 0.02 eV (1.4%), and more held layers by 0.09 eV (6.0%), where the percentages are of those energies' mean size. The film is taken to be this form of the crystal, though it may grow in another, or be amorphous. The clean slab has no moment in rev-vdW-DF2, but r²SCAN+rVV10 has a magnetic state that is 5 meV an atom lower, which isn't used.", "method": "Plane-wave PAW DFT in our DFT code. rev-vdW-DF2 made the structures and vibrations, from starts that learned potentials proposed, and r²SCAN+rVV10, optB88-vdW and RPBE are single points on those structures. optB88-vdW is close kin to rev-vdW-DF2, so their agreement shows little. RPBE has no dispersion, so it binds large fragments too weakly, to the slab and to each other. A star marks what is adsorbed. Energies are electronic, with no zero-point energy unless they say so. PET-MAD ran with D3 dispersion. The slab is Al48Ti36, with its lowest 48 atoms held, in a cell of 1.37 nm² by 30 Å, with a dipole correction. Its k-mesh is 2×2 shifted for structures and 3×3 for energies, which are extrapolated from a Gaussian smearing of 0.2 eV. Each energy had a search for lower electronic states. rev-vdW-DF2's also tested for a magnet, and the other methods have spin only where it found one. In a bond or a structure the slab's atoms are marked (s) and the layer's (l), and z is from the slab's highest atom under the layer alone. Atoms count as bonded within 1.22 times the sum of their covalent radii plus 0.1 Å, and hollows of different stacking aren't told apart. Wavenumbers are with the slab held still, so by the reduced mass the stretch of a bond to one of its atoms is too low, by up to about half where that atom is much the lighter. The layer is held still too, so the stretch of a heavy atom's bond to one of its light atoms can be several times too low. The layer serves as the surface. Its atoms stay near their places in the lowest arrangement found in which all touch the slab, and none of the slab's moves by over about 1.8 Å. Each energy is taken against that layer alone. Whatever the equation names is added to the whole layer. Whether such a layer would form, or last at a process's temperature, isn't tested here.", "the_layer_alone_in_rev-vdW-DF2": {"copies_by_their_bonds": {"Ti to 4 Al and 1 Ti": 12, "Ti to 1 Al": 10, "Ti to 2 Al": 4}, "contacts_of_bonding_length_between_copies": {"Ti–Ti": 82}}, "known_errors": ["Against 9 binding energies of H, O and small molecules on Ru, Rh and Ir, derived from measurements, the mean absolute error was 0.33 eV (29% of the mean size) in rev-vdW-DF2, 0.49 (43%) in r²SCAN+rVV10, 0.33 (29%) in optB88-vdW and 0.29 (25%) in RPBE. In rev-vdW-DF2, all of them were too strong. RPBE's error is mostly that of NH₃ and two alkanes, which it binds too weakly or not at all. In rev-vdW-DF2, 7 differences between them of over 0.2 eV (0.61 on average) were 25% off, and 100% had the right sign. So rev-vdW-DF2 missed our pass mark (0.2 eV and 25%, with differences under 50% off and 85% right in sign). Trends between faces are barely tested. No measured case had a halogen, a precursor or a large ligand, or was on Mo or a compound.", "In all 26 whole reactions that were checked against tabulated enthalpies (of metal halides, carbonyls and RuO₄), all four methods put the way from the gaseous precursor to the film too far uphill, by a mean 1.6 to 1.9 eV a molecule (47% to 57% of the mean size). Their spread doesn't show this error, and how it's shared among the steps is unknown.", "That check is of clean faces. Among spectators only two values were checked, water's binding among O on Ru and CO's barrier to burning among O on Rh (with 0.44 of a layer, against the measured 0.5), and the mean absolute error was 0.18 eV (20% of the mean size) in rev-vdW-DF2, 0.33 (37%) in r²SCAN+rVV10, 0.18 (21%) in optB88-vdW and 0.27 (30%) in RPBE. These are too few for a pass.", "A lower arrangement may exist. A fragment that is no step's reactant has seldom had such a start.", "Of 161 random states and tops on covered faces, a search twice as long from another seed found one lower by over 0.1 eV for 29 (18%), by 1.12 eV at most, and only a higher one for 25. It found one for 1 of the 2 that had none.", "In 14 random cases with no spin in the narrower cells, VASP's r²SCAN+rVV10 gave the saddles' heights over their two ends within 0.008 eV of this program's on average (1.0% of their mean size), and 0.04 eV at worst."], "search": "The learned potential PET-MAD relaxed 112 starts, and then 96 changes to the lowest. The starts brought the free molecule down onto the layer, and as that could bond its centre to the surface, 72 more were docked. Another learned potential relaxed the lowest again, with more starts. DFT relaxed 6 of the proposed structures.", "reaction": "AlH3(N(CH3)3)(g) → AlH3(N(CH3)3)*", "its_energy_eV": {"covered": {"r²SCAN+rVV10": -5.67, "optB88-vdW": -5.02, "RPBE": -4.11, "signs": "agree"}, "clean": {"rev-vdW-DF2": -1.9, "r²SCAN+rVV10": -2.16, "optB88-vdW": -1.82, "RPBE": -1.03}}, "rise_from_the_clean_face_eV": {"r²SCAN+rVV10": -3.51, "optB88-vdW": -3.2, "RPBE": -3.07, "signs": "agree"}, "in_rev-vdW-DF2": {"bonded": "Al to 6 Ti; H to 3 Ti; H to 2 Ti (×2)", "bonded_on_the_clean_face": "Al to 4 Al and 1 Ti; H to 1 Al and 2 Ti; H to 1 Al (×2)", "bonds_to_the_slab_Å": {"Al1–Ti(l)": [2.76, 2.77, 2.78, 2.82, 2.88, 2.96], "H15–Ti(l)": [1.93, 1.97, 1.99], "H16–Ti(l)": [1.91, 2.0], "H17–Ti(l)": [2.01, 2.06]}, "own_bonds_Å": {"Al1–N6": 2.13, "C2–N6": 1.48, "N6–C7": 1.48, "N6–C11": 1.49, "Al1–H16": 1.91, "Al1–H17": 1.9}, "bader_charge_e": "not given, as its basins were doubtful", "work_function_eV": {"the_layer_alone": 3.67, "with_it": 3.0}, "wavenumbers_cm-1": "46 62 70 125 163 184 249 252 268 304 311 318 414 420 480 684 703 769 801 875 967 978 982 997 1031 1033 1075 1081 1141 1204 1223 1226 1278 1377 1385 1413 1421 1424 1430 1439 1447 1458 2904 2909 2923 2973 2984 3004 3007 3009 3043", "structure_Å": "Al1 0.00 0.00 3.15; C2 -0.67 1.70 5.54; H3 -1.72 1.59 5.24; H4 -0.61 1.92 6.62; H5 -0.23 2.52 4.96; N6 0.06 0.45 5.24; C7 1.48 0.62 5.65; H8 1.54 0.84 6.73; H9 2.04 -0.30 5.42; H10 1.93 1.45 5.07; C11 -0.53 -0.67 6.02; H12 0.02 -1.60 5.80; H13 -0.47 -0.45 7.10; H14 -1.58 -0.80 5.73; H15 -1.02 1.69 2.54; H16 -1.82 -0.49 3.49; H17 -0.06 -1.89 3.39; Ti(l) 2.55 0.53 2.16; Ti(l) -2.65 0.69 2.24; Ti(l) 0.10 1.92 0.90; Ti(l) -1.73 -2.01 2.18; Ti(l) 0.00 -0.79 0.51; Ti(l) 1.52 -2.10 2.15; Ti(l) -1.89 3.41 2.14"}, "doubts": ["Some of these results are doubtful; see the notes after them."], "notes_on_the_results": {"doubts": ["AlH3(N(CH3)3)* moves distant atoms of the slab or the layer by up to 0.76 Å, so its energy may include a change of the face itself.", "In rev-vdW-DF2 3 of 6 starts of AlH3(N(CH3)3)* didn't stay as they were. The lowest of those became AlH(N(CH3)3)* + 2 H*, 0.36 eV below the given state, which may be short-lived.", "On PET-MAD 81 of 112 starts of AlH3(N(CH3)3)* broke up, so it may split as it lands. Its state is only the lowest that stayed whole."]}, "run_times": ["a search for a fragment's layers with the learned potential PET-MAD (112 atoms): 2,841 s on 16 vCPUs (AMD EPYC).", "anneals by molecular dynamics, and relaxations with a learned potential, and not DFT (110 atoms): 113 s on one shared H100.", "relaxations with a learned potential, and not DFT, 2 runs (110 to 127 atoms): 1 to 49 s each on one shared H100.", "rev-vdW-DF2 relaxation of a slab in our DFT code, 8 runs (110 to 127 atoms): 98 to 2,063 s each on 16 vCPUs (AMD EPYC, Intel Xeon).", "rev-vdW-DF2 single point on a slab in our DFT code, with a search for lower electronic states, 4 runs (110 to 127 atoms): 38 to 1,035 s each on 16 vCPUs (AMD EPYC, Intel Xeon).", "a search for a fragment's poses with the learned potential PET-MAD (127 atoms): 2,849 s on 16 vCPUs (AMD EPYC).", "r²SCAN+rVV10 single point on a slab in our DFT code, with a search for lower electronic states, 2 runs (110 to 127 atoms): 264 to 706 s each on 16 vCPUs (AMD EPYC, Intel Xeon).", "optB88-vdW single point on a slab in our DFT code, with a search for lower electronic states, 2 runs (110 to 127 atoms): 95 to 175 s each on 16 vCPUs (AMD EPYC, Intel Xeon).", "RPBE single point on a slab in our DFT code, with a search for lower electronic states, 2 runs (110 to 127 atoms): 66 to 87 s each on 16 vCPUs (AMD EPYC).", "rev-vdW-DF2 force constants of an adsorbate by finite differences in our DFT code, 3 runs (127 atoms): 607 to 1,175 s each on 16 vCPUs (AMD EPYC)."]}